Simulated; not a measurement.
{"formula": "KGaCl4", "space_group": "Pnna", "property": "dielectric response", "method": {"name": "r²SCAN perturbation theory for the field, and r²SCAN+rVV10 finite displacements for the vibrations, at 0 K", "program": "dft", "known_error": "In our tests against measurements, in r²SCAN, electronic permittivities of main-group and closed-shell compounds were typically 4% too high (65 crystals), and static ones under 20 were 4% off (85, mostly measured at room temperature)."}, "notes": ["The indices and the reflectance, at normal incidence, hold well below the gap and above the vibrations, and the polarisability is by Clausius and Mossotti's relation. A single permittivity is a mean over directions, and the single index and the reflectance follow from the mean electronic permittivity. The principal indices are listed lowest first, and the birefringence is their spread.", "Tensors have x along a and y in the plane of a and b, and a Born tensor is that of the atom at its site's listed position, with a row for each direction of the field. An element's sites are numbered in the structure's order.", "The listed frequencies are harmonic, at Γ and transverse, with each degenerate set given once. Stability away from Γ wasn't calculated.", "The remaining notes are on the crystal's structure and ground state.", "The gap of a halide in r²SCAN+rVV10 is typically 25 to 35% too narrow, by our tests."], "caution": "Some of these results are doubtful; see the notes after them.", "values": {"static_permittivity": 4.54, "electronic_permittivity": 2.56, "ionic_permittivity": 1.97, "refractive_index": 1.6, "principal_refractive_indices": [1.594, 1.599, 1.61], "birefringence": 0.016, "reflectance_below_the_gap": 0.053, "electronic_polarisability_Å3_per_formula_unit": 13.6, "static_permittivity_tensor": [[4.77, 0, 0], [0, 4.65, 0], [0, 0, 4.19]], "electronic_permittivity_tensor": [[2.59, 0, 0], [0, 2.56, 0], [0, 0, 2.54]], "born_charges_e": [{"site": "K", "mean": 1.22, "tensor": [[1.33, 0, 0], [0, 1.17, -0.17], [0, -0.16, 1.15]]}, {"site": "Ga", "mean": 2.41, "tensor": [[2.54, 0.1, 0], [0.06, 2.39, 0], [0, 0, 2.3]]}, {"site": "Cl1", "mean": -0.92, "tensor": [[-1.25, 0.15, 0.38], [0.19, -0.72, -0.14], [0.41, -0.11, -0.78]]}, {"site": "Cl2", "mean": -0.89, "tensor": [[-0.68, 0.19, 0.04], [0.2, -1.06, -0.36], [0.05, -0.37, -0.95]]}], "infrared_active_frequencies_cm-1": [47, 52, 67, 70, 78, 80, 81, 93, 97, 103, 118, 119, 134, 135, 143, 154, 166, 168, 173, 341, 353, 362, 365, 380, 385], "permittivity_that_each_adds": [0.12, 0.12, 0.0, 0.0, 0.09, 0.11, 0.1, 0.03, 0.16, 0.0, 0.02, 0.15, 0.1, 0.13, 0.2, 0.01, 0.14, 0.07, 0.07, 0.0, 0.06, 0.11, 0.11, 0.05, 0.01], "other_optical_frequencies_cm-1": [15, 37, 38, 47, 48, 58, 58, 65, 66, 73, 77, 78, 80, 95, 97, 98, 103, 105, 114, 123, 124, 124, 132, 132, 145, 146, 146, 146, 154, 165, 168, 169, 176, 178, 339, 341, 341, 357, 358, 366, 369, 376, 384, 385], "highest_polar_longitudinal_frequency_cm-1": 397}, "structure": {"cell": {"a": 7.262, "b": 9.621, "c": 9.531}, "sites": [["K", "4d", 0.1804, 0.25, 0.25], ["Ga", "4c", 0.25, 0, 0.6832], ["Cl", "8e", 0.0121, 0.0454, 0.8164], ["Cl", "8e", 0.1663, 0.6768, 0.9459]], "relaxed_in": "r²SCAN+rVV10", "starting_structure": "a measured one from the Crystallography Open Database"}, "ground_state": {"method": "r²SCAN+rVV10", "program": "dft", "energy_above_hull_meV_per_atom": 0, "magnetic_order": "none"}, "notes_on_the_results": {"notes": ["Of the 1.97 that the ions add to the mean permittivity, 0.20 comes from the vibration at 143 cm⁻¹ (kinetic energy 76% Cl, 12% K and 12% Ga) and 0.16 from that at 97 cm⁻¹ (68% K and 32% Cl). The lowest vibration that adds 0.1 or more is at 47 cm⁻¹ (83% Cl and 11% Ga), and adds 0.12. The polar vibrations' mean frequency, weighted by what each adds and taken over inverse squares, is 96 cm⁻¹.", "The lowest optical vibration's kinetic energy is 55% Cl, 25% Ga and 20% K, and the highest one's 60% Cl and 40% Ga.", "The lowest frequency is too near zero to tell whether the crystal would distort, since for such a vibration a real one under 20 cm⁻¹ can't be told from an imaginary one.", "The structure's symmetry forbids piezoelectricity.", "The remaining notes are on the crystal's structure and ground state.", "Its volume ends 5% smaller than in the measured structure from which it began, which is beyond the usual error.", "The crystal's relaxation began in space group P2_1/c with 24 atoms in the primitive cell, and ended within 0.03 Å of the higher symmetry of space group Pnna."]}, "run_times": {"this_property": ["r²SCAN+rVV10 finite-difference Γ-point phonons with their ground state (24 atoms, 16 k-points): 2.4 min on 16 vCPUs (AMD EPYC).", "r²SCAN DFPT permittivity and Born charges with their ground state (24 atoms, 16 k-points, further k-points of its own for the field's response): 32 s on 16 vCPUs (AMD EPYC).", "Together these used 47 vCPU-minutes."]}}